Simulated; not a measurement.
{"material": "amorphous SiO₂/largely crystalline HfO₂ with an oxide layer of 50% Ce and 50% Ge", "family": "dipole layers between amorphous silica and largely crystalline hafnia", "design": {"dopant": "Ge", "codopant": "Ce", "share": 50}, "added_cations_1e14_per_cm2": {"Ce": 3.63, "Ge": 3.63}, "method": "Learned potentials made this structure. NEP89 quenched the two films, and PET-MAD relaxed them, and then, with every mass set to 25 u, melted the middle of the stack at 5000 K, held it at 3200 K for 4.5 ps, cooled it to 1400 K in 9 ps and then to 100 K, and relaxed it. r²SCAN at 500 eV (PAW, Γ point, dipole correction) then relaxed it for up to 12 steps, towards 0.12 eV/Å. Atoms tagged 0 stayed where the potentials put them, and those tagged 2 moved as one body. The undoped stacks' and crystalline oxides' values were calculated beforehand in the DFT code, with the same PAW files. A threshold shift is the vacuum step of a blank, which is the same stack with a layer of HfO₂, less this stack's.", "check_against_measurements": "This method missed its check: for six elements, differences between mean shifts were 0.32 V off, where 0.25 was allowed and predicting no change gives 0.44. That supports a large change's direction, and not its size. The other quantities are unchecked. No measured shift was compared for Ce. No measured shift was compared for Ge.", "limits": "There is no silicon channel, gate metal or fixed charge, and the layer was put at the interface by hand. The potentials have no explicit long-range electrostatics. PET-MAD's energies favour large dipoles more than r²SCAN's do, so it probably exaggerates differences between layers. The slab's free faces can set its gap. The melt's height is fixed by an assumed volume for each oxide, which the added thickness mostly repeats.", "note": "This is one small glass. Its step scatters from glass to glass by 0.6 to 1.2 V, depending on the layer, so only the mean of many is a prediction. A state's shares are as the DFT code divides it among the atoms, and another division would give other shares.", "zero_of_the_shifts": "The blank only adds HfO₂ to HfO₂, which should shift nothing, yet its vacuum step lies 0.26 ± 0.05 V from that of the stack with no layer, for an unknown cause. So the zero of these shifts is unsure by about that much, and those from the blank were mostly more negative than the measured ones.", "threshold_shift_of_all_cells_V": {"mean": -0.392, "standard_error": 0.061, "cells": 122, "mean_from_the_stack_with_no_layer": -0.126}, "r2SCAN": {"vacuum_step_hafnia_less_silica_eV": -1.96, "slab_gap_eV": 1.44, "highest_filled_state_shares": {"Si": 0.01, "O": 0.93, "Hf": 0.03, "Ce": 0.03, "Ge": 0.01}, "lowest_empty_state_shares": {"Si": 0.0, "O": 0.04, "Hf": 0.0, "Ce": 0.95, "Ge": 0.0}, "threshold_shift_V": 0.999, "largest_force_left_eV_per_angstrom": 0.072, "dopants": {"Ce": {"effective_coordination_number": 4.42, "oxygen_bond_angstrom": 2.184, "share_of_its_oxygens_on_Si": 0.05, "share_of_its_oxygens_on_Hf": 0.84}, "Ge": {"effective_coordination_number": 3.89, "oxygen_bond_angstrom": 1.758, "share_of_its_oxygens_on_Si": 0.2, "share_of_its_oxygens_on_Hf": 0.67}}, "Si_O_Si_bridges": 44, "oxygens_on_one_Si": 8, "O_O_bonds": 0}, "structure_from_the_learned_potentials": {"cell_angstrom": [10.5, 10.5, 29.0], "elements": "Si O Si O O Si Si O Si O O O O Si O Si O O O O Si O Si O O Si Si Si O O O O Si O O Si O O O Si O O O Si O Si O O O O O O O Si Si O O O O O O O Si Si Si O Si O O Si O O Hf Hf Hf Hf Hf O O O Hf Hf O Hf Hf O O O O O O Hf O O O O O O Hf Hf O Hf O O O O O O Hf O O O Hf O Hf O Hf Hf O O O O O Hf O Hf O O O O O Hf Hf O Hf Hf O O O O O O O O Ce Ge Ce O O O O O O O O Ge O Ge O O O Ge O O O O Ce Ce", "tags": "111100101001000000000101111000010101001010100010101100110001111111110011222122222111221121121212111112121112121222121121221212121221122121112122111111111111111111111111", "positions_angstrom": [[7.265, 4.786, 8.91], [7.53, 4.542, 16.793], [1.067, 1.602, 11.367], [6.039, 10.387, 14.872], [0.617, 8.298, 5.552], [5.634, 7.336, 8.233], [6.408, 4.166, 11.533], [6.863, 6.361, 8.682], [1.042, 0.481, 14.25], [8.092, 10.269, 7.628], [0.619, 5.64, 5.688], [4.908, 8.12, 9.454], [3.835, 1.949, 5.062], [0.667, 4.243, 6.518], [4.625, 6.351, 7.407], [8.202, 0.136, 6.034], [4.425, 3.103, 7.303], [7.179, 9.641, 5.222], [0.771, 4.534, 8.116], [8.822, 2.155, 8.262], [4.677, 1.736, 8.142], [6.113, 4.191, 9.906], [8.435, 2.931, 6.896], [2.348, 8.941, 9.396], [6.979, 5.65, 11.959], [2.21, 6.573, 11.485], [3.992, 1.284, 11.024], [1.352, 7.004, 6.148], [7.817, 1.752, 5.911], [5.42, 7.312, 5.06], [9.778, 3.491, 6.196], [0.876, 7.457, 11.748], [3.579, 0.453, 5.705], [9.549, 5.02, 12.06], [2.006, 3.444, 6.085], [3.673, 8.738, 10.288], [9.753, 10.49, 5.554], [1.272, 7.04, 7.781], [3.421, 7.693, 11.501], [5.799, 8.831, 5.627], [6.176, 9.296, 12.158], [2.869, 7.014, 5.599], [2.654, 1.964, 11.692], [7.788, 0.97, 8.677], [6.238, 1.427, 8.466], [0.658, 9.84, 6.05], [7.733, 3.167, 11.704], [2.009, 0.063, 5.495], [10.134, 6.497, 9.645], [0.725, 9.852, 7.659], [7.856, 0.462, 10.207], [0.655, 0.78, 12.712], [3.978, 0.544, 7.283], [3.627, 3.347, 5.908], [10.089, 7.654, 10.785], [1.088, 0.714, 10.002], [5.976, 8.555, 7.22], [4.214, 4.76, 5.309], [7.401, 4.099, 7.419], [2.49, 5.482, 12.563], [8.669, 4.416, 9.671], [3.91, 1.855, 9.53], [8.429, 6.136, 12.506], [0.955, 5.94, 8.908], [9.152, 3.77, 11.11], [5.084, 3.956, 12.39], [0.965, 9.782, 9.251], [8.778, 7.529, 11.71], [4.566, 9.791, 5.144], [4.319, 6.324, 5.804], [10.447, 2.774, 11.106], [2.142, 5.89, 9.996], [6.905, 4.351, 22.408], [9.493, 2.598, 23.506], [4.242, 9.6, 23.499], [4.022, 4.988, 13.729], [9.495, 9.597, 23.504], [8.346, 0.851, 23.932], [5.496, 6.099, 21.923], [2.774, 6.1, 22.119], [1.659, 4.351, 22.41], [8.113, 10.109, 18.792], [0.917, 9.763, 17.464], [1.968, 5.873, 19.399], [9.492, 6.096, 23.506], [5.536, 4.353, 23.883], [9.65, 0.651, 19.602], [0.291, 2.517, 17.786], [0.286, 7.853, 23.872], [8.859, 3.444, 19.26], [6.809, 0.432, 20.232], [1.659, 7.851, 22.403], [2.402, 10.099, 14.548], [8.344, 4.351, 23.934], [3.104, 9.944, 18.772], [0.285, 4.346, 23.88], [7.011, 7.636, 20.331], [1.538, 0.98, 20.277], [4.855, 9.844, 19.808], [3.431, 3.171, 18.953], [7.636, 1.518, 17.962], [6.908, 7.846, 22.404], [8.598, 9.832, 16.771], [2.772, 2.603, 22.122], [8.439, 2.056, 15.454], [4.34, 7.926, 19.954], [2.399, 4.727, 17.758], [0.247, 2.593, 21.924], [1.51, 3.539, 16.249], [8.026, 6.097, 22.112], [9.526, 8.704, 19.271], [5.493, 2.609, 21.923], [6.909, 0.851, 22.404], [2.772, 9.601, 22.111], [0.845, 9.656, 19.589], [5.535, 0.852, 23.871], [7.957, 0.316, 14.847], [8.926, 3.04, 17.068], [8.346, 7.843, 23.932], [7.012, 7.622, 15.762], [8.021, 2.602, 22.118], [3.095, 7.854, 23.93], [2.914, 2.2, 17.273], [4.242, 2.602, 23.509], [1.566, 7.828, 20.204], [1.656, 0.85, 22.405], [5.238, 3.656, 18.018], [3.095, 0.849, 23.93], [6.787, 4.692, 20.283], [0.244, 9.602, 21.919], [5.536, 7.851, 23.875], [0.049, 2.456, 19.774], [8.758, 6.208, 16.024], [3.095, 4.354, 23.94], [4.244, 6.101, 23.508], [5.445, 6.319, 19.847], [5.495, 9.596, 21.916], [10.266, 7.507, 16.119], [8.146, 6.707, 17.954], [6.135, 9.283, 18.235], [0.251, 6.096, 21.926], [5.409, 6.41, 17.683], [0.286, 0.846, 23.878], [8.018, 9.598, 22.122], [3.024, 0.075, 16.718], [5.795, 4.824, 16.832], [8.95, 6.476, 19.744], [4.541, 1.575, 19.537], [10.206, 10.084, 14.793], [4.525, 6.965, 13.938], [1.597, 3.984, 20.191], [8.486, 6.256, 14.088], [8.068, 0.612, 12.931], [1.176, 1.733, 15.25], [5.494, 1.461, 11.638], [6.898, 0.331, 11.69], [0.147, 5.847, 18.774], [5.823, 8.068, 16.909], [2.648, 4.16, 14.866], [10.091, 4.508, 16.149], [5.305, 4.663, 15.256], [10.188, 9.182, 16.356], [4.337, 8.738, 16.266], [10.22, 9.058, 9.996], [3.846, 10.154, 11.059], [3.89, 5.022, 19.837], [6.677, 2.611, 19.531], [4.815, 8.901, 13.772]]}, "structure_after_r2SCAN": {"cell_angstrom": [10.5, 10.5, 29.0], "elements": "Si O Si O O Si Si O Si O O O O Si O Si O O O O Si O Si O O Si Si Si O O O O Si O O Si O O O Si O O O Si O Si O O O O O O O Si Si O O O O O O O Si Si Si O Si O O Si O O Hf Hf Hf Hf Hf O O O Hf Hf O Hf Hf O O O O O O Hf O O O O O O Hf Hf O Hf O O O O O O Hf O O O Hf O Hf O Hf Hf O O O O O Hf O Hf O O O O O Hf Hf O Hf Hf O O O O O O O O Ce Ge Ce O O O O O O O O Ge O Ge O O O Ge O O O O Ce Ce", "tags": "111100101001000000000101111000010101001010100010101100110001111111110011222122222111221121121212111112121112121222121121221212121221122121112122111111111111111111111111", "positions_angstrom": [[7.266, 4.785, 8.907], [7.554, 4.478, 16.828], [1.075, 1.58, 11.361], [6.05, 10.302, 14.847], [0.617, 8.298, 5.552], [5.634, 7.336, 8.233], [6.42, 4.157, 11.529], [6.863, 6.361, 8.682], [1.051, 0.424, 14.23], [8.092, 10.269, 7.628], [0.619, 5.64, 5.688], [4.907, 8.119, 9.455], [3.835, 1.949, 5.062], [0.667, 4.243, 6.518], [4.625, 6.351, 7.407], [8.202, 0.136, 6.034], [4.425, 3.103, 7.303], [7.179, 9.641, 5.222], [0.771, 4.534, 8.116], [8.822, 2.155, 8.262], [4.677, 1.736, 8.142], [6.116, 4.191, 9.908], [8.435, 2.931, 6.896], [2.345, 8.927, 9.407], [6.994, 5.631, 11.977], [2.221, 6.559, 11.486], [3.999, 1.269, 11.034], [1.352, 7.004, 6.148], [7.817, 1.752, 5.911], [5.42, 7.312, 5.06], [9.778, 3.491, 6.196], [0.891, 7.451, 11.747], [3.579, 0.453, 5.705], [9.562, 4.994, 12.06], [2.006, 3.444, 6.085], [3.672, 8.73, 10.289], [9.753, 10.49, 5.554], [1.272, 7.04, 7.781], [3.433, 7.684, 11.509], [5.799, 8.831, 5.627], [6.193, 9.268, 12.119], [2.869, 7.014, 5.599], [2.66, 1.946, 11.702], [7.788, 0.97, 8.677], [6.238, 1.427, 8.466], [0.658, 9.84, 6.05], [7.735, 3.147, 11.698], [2.009, 0.063, 5.495], [10.143, 6.488, 9.651], [0.725, 9.852, 7.659], [7.863, 0.459, 10.206], [0.676, 0.722, 12.691], [3.978, 0.544, 7.283], [3.627, 3.347, 5.908], [10.102, 7.649, 10.783], [1.102, 0.712, 9.988], [5.976, 8.555, 7.22], [4.214, 4.76, 5.309], [7.401, 4.099, 7.419], [2.502, 5.474, 12.575], [8.668, 4.408, 9.675], [3.922, 1.835, 9.541], [8.452, 6.117, 12.503], [0.962, 5.937, 8.904], [9.156, 3.748, 11.107], [5.095, 3.935, 12.385], [0.967, 9.776, 9.245], [8.794, 7.51, 11.712], [4.566, 9.791, 5.144], [4.319, 6.324, 5.804], [10.448, 2.747, 11.117], [2.148, 5.882, 9.999], [6.949, 4.296, 22.396], [9.536, 2.543, 23.494], [4.286, 9.545, 23.487], [4.039, 4.967, 13.724], [9.539, 9.542, 23.492], [8.39, 0.796, 23.92], [5.54, 6.044, 21.911], [2.818, 6.045, 22.107], [1.702, 4.296, 22.398], [8.134, 10.057, 18.784], [0.944, 9.709, 17.442], [1.998, 5.812, 19.363], [9.536, 6.041, 23.494], [5.58, 4.298, 23.871], [9.684, 0.586, 19.595], [0.319, 2.462, 17.779], [0.33, 7.798, 23.86], [8.872, 3.339, 19.26], [6.836, 0.38, 20.224], [1.703, 7.796, 22.391], [2.424, 10.054, 14.53], [8.388, 4.296, 23.922], [3.146, 9.878, 18.736], [0.329, 4.291, 23.868], [7.038, 7.607, 20.314], [1.58, 0.926, 20.264], [4.894, 9.779, 19.804], [3.436, 3.115, 18.928], [7.649, 1.449, 17.957], [6.952, 7.79, 22.392], [8.632, 9.767, 16.765], [2.816, 2.548, 22.111], [8.421, 1.982, 15.463], [4.357, 7.87, 19.969], [2.43, 4.663, 17.728], [0.291, 2.538, 21.912], [1.53, 3.484, 16.221], [8.07, 6.042, 22.1], [9.555, 8.654, 19.245], [5.537, 2.554, 21.911], [6.953, 0.796, 22.393], [2.815, 9.546, 22.099], [0.858, 9.601, 19.585], [5.579, 0.797, 23.859], [7.956, 0.242, 14.844], [8.958, 2.972, 17.056], [8.39, 7.788, 23.92], [7.042, 7.571, 15.75], [8.065, 2.547, 22.106], [3.139, 7.799, 23.918], [2.922, 2.13, 17.25], [4.286, 2.547, 23.497], [1.565, 7.764, 20.184], [1.7, 0.795, 22.393], [5.242, 3.604, 17.997], [3.139, 0.794, 23.918], [6.82, 4.646, 20.257], [0.288, 9.547, 21.907], [5.58, 7.796, 23.864], [0.078, 2.397, 19.763], [8.794, 6.143, 16.017], [3.139, 4.299, 23.928], [4.288, 6.046, 23.496], [5.468, 6.265, 19.84], [5.538, 9.541, 21.904], [10.308, 7.439, 16.113], [8.184, 6.673, 17.934], [6.141, 9.238, 18.21], [0.295, 6.041, 21.914], [5.433, 6.378, 17.678], [0.33, 0.79, 23.866], [8.062, 9.543, 22.11], [3.034, 0.001, 16.703], [5.82, 4.788, 16.832], [8.99, 6.456, 19.728], [4.573, 1.52, 19.505], [10.235, 10.004, 14.769], [4.515, 6.938, 13.959], [1.645, 3.912, 20.174], [8.523, 6.24, 14.086], [8.08, 0.563, 12.935], [1.173, 1.673, 15.232], [5.495, 1.426, 11.669], [6.914, 0.315, 11.683], [0.17, 5.711, 18.779], [5.834, 8.026, 16.871], [2.682, 4.092, 14.852], [10.104, 4.436, 16.126], [5.345, 4.647, 15.246], [10.214, 9.117, 16.336], [4.336, 8.703, 16.252], [10.228, 9.055, 10.002], [3.842, 10.137, 11.081], [3.914, 4.976, 19.812], [6.68, 2.561, 19.501], [4.78, 8.882, 13.672]]}, "run_times": ["melt and quench of 2 cells with the learned potential PET-MAD, 64 runs (168 atoms): 2,917 to 5,629 s each on 4 vCPUs (AMD EPYC, Intel Xeon).", "r²SCAN relaxation, 128 runs (168 atoms): 474 to 12,619 s each on 16 vCPUs (AMD EPYC, Intel Xeon).", "HSE06 single point, 4 runs (168 atoms): 518 to 1,249 s each on 16 vCPUs (AMD EPYC, Intel Xeon)."]}